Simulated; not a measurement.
{"formula": "KUO3", "space_group": "Pm-3m", "property": "band gap", "method": {"name": "HSE06, without phonons or spin–orbit coupling", "program": "dft", "known_error": "We have no test on such magnets, and in our tests on four magnetic dioxides of actinides HSE06 missed the measured gap by 0.3 eV on average."}, "notes": ["Whether the gap is direct is judged in the zone of the magnetic cell, which is twice as large as the crystal's primitive cell and folds its bands.", "Spin–orbit coupling, which is left out, splits a partly filled f shell, and may change this gap markedly.", "The remaining notes are on the crystal's structure and ground state.", "The ground state's moments on uranium are the spins alone, without the orbital moments that spin–orbit coupling brings. The real moments on uranium, and their order, may be quite different, or they may vanish.", "r²SCAN+U can choose the wrong magnetic order, or give one to a crystal that really has none."], "values": {"band_gap_eV": 3.76, "gap_type": "indirect, but nearly direct", "least_direct_gap_eV": 3.77, "band_gap_with_spin_orbit_eV": null, "sizes_of_the_largest_moments_within_atomic_spheres_μB": {"U": 0.9}}, "measured": ["Measured: ordered moment 0.2 μB (for U, low-temperature neutron powder diffraction)."], "structure": {"cell": {"a": 4.308}, "sites": [["K", "1a", 0, 0, 0], ["U", "1b", 0.5, 0.5, 0.5], ["O", "3c", 0, 0.5, 0.5]], "relaxed_in": "r²SCAN+U (U = 1 eV on uranium)", "starting_structure": "a calculated one from the Open Quantum Materials Database"}, "ground_state": {"method": "r²SCAN+U", "program": "dft", "energy_above_hull_meV_per_atom": 0, "band_gap_eV": 2.45, "band_gap_with_spin_orbit_eV": 2.01, "magnetic_order": "antiferromagnetic"}, "notes_on_the_results": {"notes": ["HSE06 with spin–orbit coupling isn't set up here for magnets. The change that the coupling makes in r²SCAN+U would leave a gap of 3.33 eV, but what it does to this partly filled shell there needn't hold in HSE06.", "The remaining notes are on the crystal's structure and ground state.", "The crystal's relaxation began in space group R-3c with 10 atoms in the primitive cell, and ended within 0.03 Å of the higher symmetry of space group Pm-3m."]}, "run_times": {"this_property": ["HSE06 single point with band energies, 2 runs (10 atoms, 50 k-points, bands at 2 k-points, spin-polarised): 39 to 81 s each on 16 vCPUs.", "PBEsol+U single point, 2 runs (10 atoms, 16 k-points, spin-polarised): 6 s each on 4 vCPUs (Intel Xeon).", "PBEsol+U search for the lowest filling of the orbitals (10 atoms, 16 k-points, spin-polarised, light settings): 5 s on 4 vCPUs (Intel Xeon).", "Together these used 33 vCPU-minutes."]}}